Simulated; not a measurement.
{"formula": "Hf4PdAl", "space_group": "I422", "property": "Bader charges", "method": {"name": "r²SCAN, with Bader's analysis of the density", "program": "our DFT code", "known_error": "In our tests on over 100 crystals, our DFT code's and VASP's mean charges of an element differed by 0.01 e in the median, and by about 0.3 e at most, in perchlorates, where our DFT code's match a calculation with all the electrons."}, "notes": ["A Bader charge is not an oxidation state: in a salt it's usually smaller, and in an alloy it also counts how the atoms share the space.", "Our own script averages the atoms' charges, and gives any maximum of the density on a bond between two like atoms of a non-metal or metalloid to those atoms.", "Electrons between the atoms, as in an electride, count as an atom's unless the density has a maximum there.", "The values leave out spin–orbit coupling."], "structure": {"cell": {"a": 6.773, "c": 5.176}, "sites": [["Hf", "8j", 0.3462, 0.8462, 0.25], ["Pd", "2a", 0, 0, 0], ["Al", "2b", 0, 0, 0.5]], "relaxed_in": "r²SCAN", "starting_structure": "a calculated one from the Alexandria database"}, "values": {"mean_charges_e": {"Hf": 0.72, "Pd": -2.21, "Al": -0.66}, "mean_basin_volumes_Å3": {"Hf": 19.1, "Pd": 24.4, "Al": 17.9}}, "ground_state": {"method": "r²SCAN", "program": "our DFT code", "energy_above_hull_meV_per_atom": 67, "magnetic_order": "none"}, "run_times": {"this_property": ["Our DFT code, r²SCAN single point with Bader charges (6 atoms, 720 k-points): 32 s on 4 vCPUs (Intel Xeon)."]}}